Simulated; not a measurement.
{"material": "amorphous SiO₂/largely crystalline HfO₂ with an oxide layer of 75% Ti and 25% V", "family": "dipole layers between amorphous silica and largely crystalline hafnia", "design": {"dopant": "V", "codopant": "Ti", "share": 75}, "added_cations_1e14_per_cm2": {"Ti": 5.44, "V": 1.81}, "method": "Learned potentials made this structure. NEP89 quenched the two films, and PET-MAD relaxed them, and then, with every mass set to 25 u, melted the middle of the stack at 5000 K, held it at 3200 K for 4.5 ps, cooled it to 1400 K in 9 ps and then to 100 K, and relaxed it. r²SCAN at 500 eV (PAW, Γ point, dipole correction) then relaxed it for up to 12 steps, towards 0.12 eV/Å. Atoms tagged 0 stayed where the potentials put them, and those tagged 2 moved as one body. The undoped stacks' and crystalline oxides' values were calculated beforehand in the DFT code, with the same PAW files. A threshold shift is the vacuum step of a blank, which is the same stack with a layer of HfO₂, less this stack's.", "check_against_measurements": "This method missed its check: for six elements, differences between mean shifts were 0.32 V off, where 0.25 was allowed and predicting no change gives 0.44. That supports a large change's direction, and not its size. The other quantities are unchecked. Measured with Ti alone, in other stacks: about +0.25 V for 1 nm of its oxide (Maeng et al., Applied Physics Letters 96, 082905, 2010). No measured shift was compared for V.", "limits": "There is no silicon channel, gate metal or fixed charge, and the layer was put at the interface by hand. The potentials have no explicit long-range electrostatics. PET-MAD's energies favour large dipoles more than r²SCAN's do, so it probably exaggerates differences between layers. The slab's free faces can set its gap. The melt's height is fixed by an assumed volume for each oxide, which the added thickness mostly repeats.", "note": "This is one small glass. Its step scatters from glass to glass by 0.6 to 1.2 V, depending on the layer, so only the mean of many is a prediction. A state's shares are as the DFT code divides it among the atoms, and another division would give other shares.", "zero_of_the_shifts": "The blank only adds HfO₂ to HfO₂, which should shift nothing, yet its vacuum step lies 0.26 ± 0.05 V from that of the stack with no layer, for an unknown cause. So the zero of these shifts is unsure by about that much, and those from the blank were mostly more negative than the measured ones. This layer's mean shift is negative from the blank and positive from the stack with no layer, so the calculation doesn't show which way it moves a threshold.", "threshold_shift_of_all_cells_V": {"mean": -0.18, "standard_error": 0.066, "cells": 126, "mean_from_the_stack_with_no_layer": 0.095}, "r2SCAN": {"vacuum_step_hafnia_less_silica_eV": -1.821, "slab_gap_eV": 2.825, "highest_filled_state_shares": {"O": 0.95, "Si": 0.01, "Hf": 0.02, "Ti": 0.02, "V": 0.0}, "lowest_empty_state_shares": {"O": 0.26, "Si": 0.01, "Hf": 0.01, "Ti": 0.08, "V": 0.64}, "threshold_shift_V": 0.451, "largest_force_left_eV_per_angstrom": 0.109, "dopants": {"Ti": {"effective_coordination_number": 4.31, "oxygen_bond_angstrom": 1.867, "share_of_its_oxygens_on_Si": 0.36, "share_of_its_oxygens_on_Hf": 0.5}, "V": {"effective_coordination_number": 3.89, "oxygen_bond_angstrom": 1.707, "share_of_its_oxygens_on_Si": 0.12, "share_of_its_oxygens_on_Hf": 0.38}}, "Si_O_Si_bridges": 41, "oxygens_on_one_Si": 13, "O_O_bonds": 0}, "structure_from_the_learned_potentials": {"cell_angstrom": [10.5, 10.5, 29.0], "elements": "O O Si O O O O Si Si O O Si O O O Si O O Si Si Si O O Si O O O Si O O Si Si O O O O O Si Si O O O Si Si O O Si O O Si O O O O O O O O O Si O Si Si O O O O Si Si O O Si Hf O O O Hf Hf O O O Hf O Hf O Hf Hf O O Hf Hf O O O O Hf O O O O Hf Hf O Hf Hf O O O O O O O O O Hf Hf Hf Hf O O O O O Hf O O Hf O O O O Hf O O O Hf Hf O O O Hf O O O O O Ti O O Ti Ti V O O O O Ti Ti O O O V O O O O Ti O O", "tags": "1000101110101100011011011111001100111011010100010001010111100101000010001122121211112122222221222112121221121122111212221221111111121222112212211111111111111111111111111", "positions_angstrom": [[8.852, 1.982, 10.836], [0.514, 7.755, 7.936], [7.578, 5.099, 5.975], [5.448, 2.96, 7.329], [9.066, 9.844, 10.815], [6.96, 9.418, 5.758], [7.95, 4.475, 10.748], [7.523, 2.909, 11.041], [1.753, 9.993, 10.029], [1.35, 4.02, 5.39], [10.229, 8.523, 12.925], [0.034, 3.964, 6.375], [0.739, 0.759, 10.263], [3.97, 2.198, 12.272], [3.249, 5.728, 5.621], [6.077, 6.374, 8.229], [7.47, 6.648, 5.401], [9.802, 5.937, 9.5], [9.62, 0.735, 10.155], [3.808, 7.034, 6.385], [7.302, 3.527, 14.063], [7.033, 2.82, 12.594], [5.039, 7.69, 5.556], [5.792, 9.536, 11.985], [2.609, 4.433, 11.425], [6.987, 9.882, 13.028], [6.704, 5.025, 14.047], [5.319, 6.528, 11.114], [6.71, 7.757, 7.662], [0.316, 5.029, 7.566], [5.644, 0.939, 9.34], [9.883, 8.532, 11.35], [4.504, 6.445, 7.759], [2.979, 3.756, 7.462], [6.358, 2.273, 10.024], [0.84, 8.678, 10.537], [6.638, 2.711, 15.29], [4.164, 3.02, 8.286], [9.124, 5.62, 10.898], [0.702, 6.946, 18.76], [4.05, 3.232, 5.138], [1.946, 5.855, 9.238], [5.555, 2.891, 5.723], [9.595, 7.664, 14.161], [9.461, 0.794, 8.569], [3.743, 1.508, 8.694], [9.966, 0.881, 7.039], [5.703, 10.286, 10.498], [0.534, 10.145, 6.727], [2.902, 4.169, 5.871], [2.411, 9.718, 8.466], [6.276, 6.334, 9.819], [6.595, 4.036, 5.211], [5.216, 5.117, 11.971], [0.008, 2.388, 6.763], [2.926, 10.43, 11.026], [5.736, 7.906, 11.844], [3.819, 6.65, 10.552], [8.886, 7.206, 11.295], [0.559, 6.25, 8.577], [9.084, 4.483, 5.809], [3.42, 0.668, 12.389], [1.488, 8.949, 7.38], [4.217, 4.166, 9.478], [8.576, 0.774, 6.229], [6.12, 1.372, 5.548], [6.996, 5.216, 7.51], [7.029, 0.372, 6.484], [3.131, 5.243, 10.1], [2.605, 8.134, 6.495], [6.599, 0.377, 8.108], [6.583, 7.89, 6.037], [1.782, 2.071, 18.501], [3.308, 9.046, 20.255], [6.698, 5.598, 23.854], [1.779, 0.35, 22.048], [4.501, 3.829, 19.692], [2.89, 9.097, 22.33], [7.609, 5.721, 16.467], [9.556, 3.848, 21.849], [2.796, 0.261, 18.517], [2.089, 5.525, 18.284], [3.218, 3.699, 18.14], [9.726, 3.621, 19.793], [4.256, 2.1, 23.818], [1.892, 8.841, 18.652], [0.303, 0.346, 23.435], [4.309, 0.351, 21.854], [9.504, 2.1, 23.809], [2.893, 2.1, 22.339], [8.14, 5.597, 22.326], [9.503, 5.602, 23.805], [6.699, 9.093, 23.854], [3.178, 2.141, 20.157], [1.447, 2.098, 23.862], [5.554, 0.344, 23.439], [4.306, 3.847, 21.855], [0.181, 0.977, 15.233], [7.745, 0.539, 18.512], [7.025, 3.845, 22.047], [4.622, 7.437, 19.755], [5.553, 7.345, 23.432], [4.881, 6.186, 15.706], [5.554, 3.846, 23.44], [8.142, 2.097, 22.332], [8.728, 5.55, 20.022], [2.24, 5.501, 16.286], [1.776, 3.848, 22.049], [5.681, 5.687, 19.622], [5.602, 9.115, 19.094], [9.553, 7.346, 21.843], [7.026, 0.346, 22.045], [9.351, 9.146, 17.999], [8.928, 3.665, 14.224], [4.925, 2.15, 16.137], [0.301, 3.848, 23.438], [7.274, 9.182, 17.733], [2.89, 5.599, 22.332], [1.446, 5.6, 23.856], [9.558, 0.351, 21.847], [8.322, 9.183, 20.291], [4.304, 7.345, 21.848], [6.698, 2.094, 23.858], [4.452, 0.39, 19.652], [5.337, 1.195, 17.907], [8.387, 2.082, 20.259], [9.586, 0.314, 19.625], [5.742, 2.139, 20.169], [3.127, 5.492, 20.142], [3.304, 7.325, 18.275], [7.7, 7.325, 18.509], [0.301, 7.347, 23.43], [0.43, 9.239, 19.964], [1.773, 7.348, 22.038], [4.256, 9.096, 23.805], [8.14, 9.096, 22.324], [7.283, 5.298, 18.362], [9.849, 8.603, 15.414], [7.024, 7.347, 22.037], [1.448, 9.094, 23.854], [9.449, 7.618, 19.637], [9.505, 9.098, 23.8], [4.254, 5.6, 23.81], [0.446, 1.983, 20.063], [7.92, 10.381, 16.016], [0.129, 0.92, 17.892], [6.768, 6.487, 15.145], [0.706, 4.04, 18.507], [1.252, 3.311, 14.161], [10.388, 4.555, 13.706], [3.881, 4.056, 12.647], [3.555, 5.288, 15.196], [7.996, 7.401, 14.096], [5.205, 0.455, 15.271], [10.146, 4.935, 11.969], [4.091, 3.638, 14.773], [6.959, 2.167, 18.785], [10.273, 9.973, 16.496], [5.879, 3.692, 18.054], [8.336, 3.553, 18.327], [2.283, 0.728, 13.57], [1.591, 1.731, 14.82], [3.128, 5.678, 13.64], [10.358, 6.223, 14.369], [4.513, 10.065, 12.834], [2.581, 1.879, 16.243], [6.649, 9.902, 14.89], [1.373, 9.28, 16.814], [6.35, 8.394, 16.011]]}, "structure_after_r2SCAN": {"cell_angstrom": [10.5, 10.5, 29.0], "elements": "O O Si O O O O Si Si O O Si O O O Si O O Si Si Si O O Si O O O Si O O Si Si O O O O O Si Si O O O Si Si O O Si O O Si O O O O O O O O O Si O Si Si O O O O Si Si O O Si Hf O O O Hf Hf O O O Hf O Hf O Hf Hf O O Hf Hf O O O O Hf O O O O Hf Hf O Hf Hf O O O O O O O O O Hf Hf Hf Hf O O O O O Hf O O Hf O O O O Hf O O O Hf Hf O O O Hf O O O O O Ti O O Ti Ti V O O O O Ti Ti O O O V O O O O Ti O O", "tags": "1000101110101100011011011111001100111011010100010001010111100101000010001122121211112122222221222112121221121122111212221221111111121222112212211111111111111111111111111", "positions_angstrom": [[8.928, 1.985, 10.842], [0.514, 7.755, 7.936], [7.578, 5.099, 5.975], [5.448, 2.96, 7.329], [9.119, 9.826, 10.774], [6.96, 9.418, 5.758], [8.049, 4.495, 10.736], [7.616, 2.932, 11.035], [1.802, 10.001, 10.023], [1.35, 4.02, 5.39], [10.412, 8.722, 12.893], [0.034, 3.964, 6.375], [0.782, 0.76, 10.256], [4.125, 2.177, 12.213], [3.249, 5.728, 5.621], [6.077, 6.374, 8.229], [7.47, 6.648, 5.401], [9.744, 6.048, 9.448], [9.665, 0.731, 10.146], [3.808, 7.034, 6.385], [7.646, 3.722, 13.975], [7.19, 2.92, 12.61], [5.039, 7.69, 5.556], [5.895, 9.53, 11.976], [2.658, 4.421, 11.448], [7.134, 9.9, 12.931], [7.297, 5.309, 13.862], [5.368, 6.521, 11.127], [6.71, 7.757, 7.662], [0.316, 5.029, 7.566], [5.7, 0.952, 9.361], [9.976, 8.566, 11.35], [4.504, 6.445, 7.759], [2.979, 3.756, 7.462], [6.43, 2.281, 10.05], [0.912, 8.674, 10.51], [6.962, 3.044, 15.27], [4.164, 3.02, 8.286], [9.205, 5.649, 10.885], [1.396, 7.21, 18.715], [4.05, 3.232, 5.138], [1.918, 5.85, 9.298], [5.555, 2.891, 5.723], [9.937, 7.876, 14.191], [9.461, 0.794, 8.569], [3.743, 1.508, 8.694], [9.966, 0.881, 7.039], [5.75, 10.283, 10.493], [0.534, 10.145, 6.727], [2.902, 4.169, 5.871], [2.411, 9.718, 8.466], [6.298, 6.324, 9.814], [6.595, 4.036, 5.211], [5.322, 5.111, 11.997], [0.008, 2.388, 6.763], [2.976, 10.436, 11.025], [5.808, 7.893, 11.854], [3.86, 6.627, 10.578], [9.037, 7.201, 11.428], [0.559, 6.25, 8.577], [9.084, 4.483, 5.809], [3.553, 0.653, 12.358], [1.488, 8.949, 7.38], [4.224, 4.169, 9.476], [8.576, 0.774, 6.229], [6.12, 1.372, 5.548], [6.996, 5.216, 7.51], [7.029, 0.372, 6.484], [3.14, 5.239, 10.117], [2.605, 8.134, 6.495], [6.599, 0.377, 8.108], [6.583, 7.89, 6.037], [2.445, 2.322, 18.466], [3.985, 9.314, 20.205], [7.416, 5.862, 23.81], [2.497, 0.614, 22.004], [5.182, 4.079, 19.659], [3.608, 9.361, 22.286], [7.886, 5.872, 16.431], [10.274, 4.112, 21.806], [3.488, 0.527, 18.453], [2.776, 5.785, 18.247], [3.92, 3.95, 18.074], [10.408, 3.882, 19.749], [4.974, 2.364, 23.775], [2.588, 9.112, 18.598], [1.022, 0.61, 23.392], [5.027, 0.615, 21.81], [10.223, 2.364, 23.766], [3.611, 2.364, 22.295], [8.858, 5.861, 22.283], [10.221, 5.866, 23.762], [7.418, 9.357, 23.811], [3.865, 2.404, 20.111], [2.165, 2.362, 23.819], [6.273, 0.608, 23.396], [5.025, 4.111, 21.811], [0.535, 1.257, 15.3], [8.422, 0.806, 18.389], [7.744, 4.109, 22.004], [5.29, 7.7, 19.713], [6.271, 7.609, 23.389], [5.226, 6.499, 15.282], [6.272, 4.11, 23.396], [8.86, 2.361, 22.288], [9.439, 5.814, 20.005], [2.73, 5.699, 16.247], [2.494, 4.112, 22.005], [6.391, 6.007, 19.616], [6.292, 9.383, 19.082], [10.272, 7.61, 21.799], [7.744, 0.61, 22.001], [10.026, 9.407, 17.948], [9.29, 3.682, 14.086], [5.34, 2.198, 16.012], [1.019, 4.112, 23.394], [7.909, 9.408, 17.686], [3.608, 5.863, 22.289], [2.164, 5.864, 23.813], [10.276, 0.615, 21.804], [9.014, 9.438, 20.231], [5.022, 7.609, 21.805], [7.417, 2.358, 23.815], [5.145, 0.656, 19.595], [5.949, 1.499, 17.817], [9.064, 2.338, 20.2], [10.261, 0.571, 19.563], [6.426, 2.334, 20.121], [3.835, 5.758, 20.098], [3.983, 7.578, 18.218], [8.469, 7.558, 18.394], [1.019, 7.611, 23.386], [1.121, 9.498, 19.903], [2.491, 7.612, 21.994], [4.974, 9.36, 23.761], [8.858, 9.36, 22.281], [7.967, 5.56, 18.367], [10.542, 8.684, 15.419], [7.742, 7.611, 21.994], [2.166, 9.358, 23.811], [10.16, 7.873, 19.593], [10.223, 9.362, 23.756], [4.973, 5.864, 23.766], [1.118, 2.232, 20.013], [8.434, 10.432, 15.885], [0.832, 1.121, 17.859], [7.115, 6.664, 15.091], [1.415, 4.303, 18.52], [1.64, 3.454, 14.034], [10.686, 4.653, 13.551], [3.992, 4.012, 12.607], [3.891, 5.48, 15.007], [8.302, 7.898, 14.307], [5.717, 0.553, 15.16], [10.341, 4.938, 11.823], [4.44, 3.821, 14.626], [7.644, 2.432, 18.728], [10.943, 10.125, 16.46], [6.6, 3.988, 18.182], [9.053, 3.818, 18.26], [2.472, 0.779, 13.588], [1.949, 1.918, 14.788], [3.2, 5.776, 13.545], [10.472, 6.322, 14.208], [4.614, 10.045, 12.828], [3.055, 2.083, 16.145], [7.123, 9.857, 14.846], [2.069, 9.521, 16.742], [6.727, 8.578, 16.178]]}, "run_times": ["melt and quench of 2 cells with the learned potential PET-MAD, 64 runs (169 atoms): 1,965 to 6,290 s each on 4 vCPUs (AMD EPYC, Intel Xeon).", "r²SCAN relaxation, 128 runs (169 atoms): 113 to 1,026 s each on 16 vCPUs (AMD EPYC, Intel Xeon).", "HSE06 single point, 4 runs (169 atoms): 698 to 1,092 s each on 16 vCPUs (AMD EPYC, Intel Xeon)."]}